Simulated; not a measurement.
{"material": "amorphous C₄₈N₂₂Si₁₆H₁₄ at 2.307 g/cm³", "nominal_atomic_percent": {"C": 48.0, "H": 14.0, "N": 22.0, "Si": 16.0}, "how_its_cells_were_made": "Learned potentials (NEPs) cooled 6 melts of about 111 atoms (starting temperature 4000 K) at 8.8 to 35 K/ps, at the stated density. Of several coolings of each, the amorphous one of lowest energy was annealed by the learned potential PET-MAD. The amorphous ones were 5 from NEP89. VASP, in r²SCAN+rVV10 without spin, then relaxed each glass's atoms at 0 K. Springs hindered gas molecules from forming while it was hot. The density is an input. So fast a quench leaves far more dangling bonds than a real film has, and the composition may really crystallise or unmix.", "remarks": ["Some of these results are doubtful; see the notes after them."], "cells": 5, "density": {"method": "It's an input.", "g_per_cm3": 2.31}, "pressure": {"method": "The static pressure at that density, in r²SCAN+rVV10 by our DFT code.", "known_error": "It was within 1.5 GPa of VASP's in 19 films. It depends on the quench, and isn't a prediction of a deposited film's stress.", "gpa": 2.1}, "thermal_conductivity": {"method": "Calculated by the harmonic theory of Allen and Feldman, in r²SCAN+rVV10 without spin, by our plane-wave PAW DFT code. That relaxed each cell's atoms again at its volume, to 0.003 eV/Å, and found its force constants by perturbation theory, at 500 eV and the k-point (¼, ¼, ¼). They were interpolated to 4×4×4 wavevectors. The long-ranged forces of the Born charges are left out in every cell, and the levels there are smeared by 0.05 eV. A mode's diffusivity sums its couplings to the others by the heat flux, and we gave that sum's delta function a Gaussian's standard deviation of 2.2 to 2.3 meV, which is four spacings of the lower half of the modes. The modes have Bose–Einstein statistics, and the structure is frozen at every temperature. Anharmonicity, the long free paths of sound waves, any electrons' heat and a film's interfaces are left out.", "known_error": "It failed its check, and can read far too low. For 17 films of silicon nitride, silicon and carbon at room temperature, it gave a median 0.7 of the measured value, and 0.4 to 1.0 for eight in ten. It told them apart no better than one constant does. Hydrogenated silicon came out at a third of the measured value, and a bulk diamond-like carbon at under a tenth. Three carbon films read 0.8 to 1.5 at room temperature, and 0.4 to 0.9 at 100 K.", "numerical_tests": "In tests on ten networks' cells, more k-points moved the value at 300 K by 1% or less, and the Born charges' forces by up to 3%. Twice the atoms raised silicon's by 11%. VASP's force constants, with our own sum, agreed within about 1% in one cell.", "cautions": ["Some of these results are doubtful; see the notes after them."], "at_300_k_w_per_m_k": 1.15, "its_standard_error_over_the_cells": 0.06, "by_cell_at_300_k_w_per_m_k": {"1": 0.992, "2": 1.2, "3": 1.11, "4": 1.33, "5": 1.11}, "thermal_diffusivity_at_300_k_mm2_per_s": 0.621, "by_temperature_w_per_m_k": {"100 K": 0.404, "150 K": 0.647, "200 K": 0.851, "250 K": 1.02, "300 K": 1.15, "400 K": 1.34, "500 K": 1.46, "600 K": 1.54}, "notes_on_the_results": {"cautions": ["In cells 3, 4 and 5, halving or doubling the Gaussian changes the value at 100 K by 11 to 13%.", "Cell 1: Its response to a field was very uneven, or off by over 10% by the program's estimate, so it was run again without the field."]}}, "minimum_thermal_conductivity": {"method": "Cahill and Pohl's formula, for comparison, with the speeds of sound from Voigt's averages of VASP's r²SCAN+rVV10 elastic constants. For those a learned potential proposed how the ions follow a strain.", "known_error": "For 17 films, the value at 300 K was a median 0.75 of the measured one, and 0.55 to 1.5 for eight in ten. It told them apart no better than one constant does.", "longitudinal_and_transverse_speeds_km_per_s": [9.25, 5.31], "at_300_k_w_per_m_k": 1.6, "at_high_temperature_w_per_m_k": 2.4}, "thermodynamics": {"method": "Our harmonic sums over the same r²SCAN+rVV10 modes of our DFT code, at constant volume.", "known_error": "They weren't checked against measurements. They leave out anharmonicity, expansion, the glass transition and the configurational entropy.", "heat_capacity_j_per_g_k": {"100 K": 0.195, "150 K": 0.357, "200 K": 0.517, "250 K": 0.666, "300 K": 0.801, "400 K": 1.02, "500 K": 1.19, "600 K": 1.32}, "vibrational_entropy_at_300_k_j_per_k_and_mole_of_atoms": 8.09, "zero_point_energy_mev_per_atom": 162.0}, "vibrations": {"method": "Our sums over the same harmonic r²SCAN+rVV10 modes and Allen–Feldman diffusivities of our DFT code, with the cells pooled. A participation ratio is 1 where all atoms share a mode's energy equally.", "known_error": "They weren't checked against measurements. In four cells of various glasses, VASP's wavenumbers agreed within about 5 cm⁻¹ (root mean square). So small a cell describes the lowest band poorly, and overstates a localised mode's participation ratio.", "columns": ["per cent of the modes", "their mean diffusivity in mm²/s", "per cent of the conductivity at 300 K", "their mean participation ratio at Γ"], "by_wavenumber_per_cm": {"0 to 200": [7.3, 1.064, 27.9, 0.34], "200 to 400": [16.7, 0.69, 36.0, 0.39], "400 to 600": [15.7, 0.558, 20.9, 0.39], "600 to 800": [15.0, 0.425, 10.2, 0.33], "800 to 1000": [14.5, 0.247, 3.5, 0.21], "1000 to 1200": [8.1, 0.233, 1.0, 0.15], "1200 to 1400": [8.1, 0.153, 0.4, 0.14], "1400 to 1600": [7.4, 0.102, 0.1, 0.13], "1600 to 1800": [2.0, 0.054, 0.0, 0.1], "1800 to 2000": [0.2, 0.0, 0.0, 0.02], "2000 to 2200": [0.2, 0.0, 0.0, 0.02], "2200 to 2400": [0.2, 0.0, 0.0, 0.01], "2600 to 2800": [0.1, 0.0, 0.0, 0.01], "2800 to 3000": [0.4, 0.0, 0.0, 0.01], "3000 to 3200": [2.2, 0.001, 0.0, 0.01], "3200 to 3400": [0.7, 0.0, 0.0, 0.01], "3400 to 3600": [1.0, 0.0, 0.0, 0.01], "3600 to 3800": [0.2, 0.0, 0.0, 0.01]}}, "notes_on_the_results": {"remarks": ["1 of the 6 melts ended with crystallites or stacked layers, and is left out."]}, "run_times": ["r²SCAN+rVV10 relaxation, perturbation theory with a field and Allen–Feldman sums in our DFT code (111 atoms): 560 s on 16 vCPUs (AMD EPYC).", "r²SCAN+rVV10 relaxation, perturbation theory and Allen–Feldman sums in our DFT code, 5 runs (110 to 112 atoms): 421 to 607 s each on 16 vCPUs (AMD EPYC)."]}